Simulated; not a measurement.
{"formula": "Y2Pt3Zn", "space_group": "P6_3/mmc", "property": "orbital make-up of the electronic states", "method": {"name": "r²SCAN, with Löwdin's projections of the states", "program": "our DFT code", "known_error": "In our tests on 61 crystals, our DFT code and VASP agreed within 0.05 eV on a centre and 1 point on a share nine times in ten, but another choice of orbitals often changes a share by 10 to 60% of itself, and typically moves a centre by 0.1 eV, or by 0.3 for an early metal's d and 0.7 for a metal's p."}, "notes": ["Our DFT code projects the states on free atoms' orbitals, made orthogonal by Löwdin's method, and our own script averages over energy, so counts and shares are approximate.", "A shell's centre is the mean energy of the middle 80% of its filled states, over all its element's atoms, and its marks are the means around their 10% and 90% points. Its count includes its share of the bonds, so a formally empty shell has one too.", "In our tests against measurement (in arXiv:1505.05245 and arXiv:2007.11150), r²SCAN put the d states of Zn and Cd 1.6 to 3.2 eV too high.", "Energies are from the Fermi level, and states are counted down to −12 eV, or −17 for Y 4d and Zn 3d. A shell may have gaps between its marks, so its centre is a mean and needn't be a level. Weight in a distant band can pull a mark far out, and the centre too.", "Densities of states are of both spins, and are converged to about 5%, except beside narrow peaks and in dips. Those at the Fermi level are averaged over about 0.1 eV, so beside a steep edge they take in its tail.", "The rest of the states lies in shells that aren't named, such as most elements' outer s, or in no orbital, as between the atoms. Most metals' empty p shells aren't projected on, so their neighbours' counts and shares take in part of that weight.", "The d shell of Y is wide enough to take in part of the neighbours' states, so its weight in the filled states and at the Fermi level can be too high.", "These states are calculated without spin–orbit coupling, which would split Pt 5d."], "values": {"filled_shells": {"Y 4d": {"electrons_per_atom": 2.2, "centre_eV": -2.99, "lower_mark_eV": -6.1, "upper_mark_eV": -0.5}, "Pt 5d": {"electrons_per_atom": 9.0, "centre_eV": -3.76, "lower_mark_eV": -5.6, "upper_mark_eV": -1.9}, "Zn 3d": {"electrons_per_atom": 10.0, "centre_eV": -7.51, "lower_mark_eV": -7.7, "upper_mark_eV": -6.7}}, "states_at_the_fermi_level_per_eV_per_atom": 0.47, "mean_states_per_eV_per_atom_in_ranges_from_the_fermi_level": {"−1.5 to 0 eV": 0.45, "−0.3 to 0 eV": 0.36, "0 to 0.3 eV": 0.48, "0 to 1.5 eV": 0.68}, "shares_at_the_fermi_level_percent": {"Y 4d": 42, "Pt 5d": 19, "the rest": 38}, "states_at_the_fermi_level_per_eV_per_atom_of_its_element": {"Y 4d": 0.6, "Pt 5d": 0.18, "Zn 3d": 0.012}}, "structure": {"cell": {"a": 5.534, "c": 8.315}, "sites": [["Y", "4f", "1/3", "2/3", 0.0586], ["Pt", "6h", 0.8323, 0.6646, 0.25], ["Zn", "2a", 0, 0, 0]], "relaxed_in": "r²SCAN", "starting_structure": "a calculated one from the Alexandria database"}, "ground_state": {"method": "r²SCAN", "program": "our DFT code", "energy_above_hull_meV_per_atom": 38, "magnetic_order": "none"}, "notes_on_the_results": {"notes": ["Within 1.5 eV of the Fermi level the density of states, per eV and atom and averaged over about 0.1 eV, is highest (1.31) at the upper end of that range. Within 1.5 eV of the Fermi level it is lowest (0.32) at −0.25 eV."]}, "run_times": {"this_property": ["Our DFT code, r²SCAN single point with density of states (12 atoms, 320 k-points, 1,568-point k-mesh for the density of states): 12 s on 16 vCPUs (AMD EPYC)."]}}